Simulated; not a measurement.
{"formula": "AgSbO3", "space_group": "Fd-3m", "property": "the gap, split-off energies, and Rashba and valley splittings of an insulator", "method": {"name": "a study of the band edges with spin–orbit coupling, starting from the crystal as relaxed in r²SCAN", "program": "dft", "settings": {"functional": "r2SCAN"}, "run_in": "r²SCAN with spin–orbit coupling", "as_run": ["The DFT code calculated the crystal again in r²SCAN with spin–orbit coupling, self-consistently and with no atom moved."], "in_general": "The DFT code finds the band edges self-consistently with spin–orbit coupling, on the ground state's structure. A Rashba or other linear coefficient is half the slope at which the spins' branches part, from where time reversal joins them. In r²SCAN, split-off energies lie typically 5% under the measurements in Carrier and Wei (arXiv:cond-mat/0403409). One giant Rashba splitting matches Sakano's photoemission (arXiv:1205.3005). The gaps are too narrow. The DFT code gives the levels and spins. Our own scripts take their differences and slopes, and take the crystal field out of a split-off energy by Hopfield's model."}, "notes": ["The DFT code calculated the crystal again in r²SCAN with spin–orbit coupling, self-consistently and with no atom moved.", "The crystal has an inversion, which with time reversal keeps every level twofold, so no band's spins are split."], "caution": "Some of these results are doubtful; see the notes after them.", "values": {"band_gap_with_spin–orbit_coupling_in_r²SCAN_in_eV": 0.82, "split-off_energy_of_the_valence_edge_in_r²SCAN_in_eV": null, "spin_splitting_at_the_valence_edge_in_r²SCAN_in_meV": 0, "linear_coefficient_of_the_valence_edge's_spin_splitting_in_r²SCAN_in_eV_Å": 0, "share_of_Rashba's_pattern_in_the_valence_edge's_spins_in_r²SCAN_in_%": 0, "share_of_the_valence_edge's_spins_on_one_axis_in_r²SCAN_in_%": null, "overall_share_of_the_valence_edge's_spins_on_one_axis_in_r²SCAN_in_%": null, "split-off_energy_of_the_conduction_edge_in_r²SCAN_in_eV": null, "spin_splitting_at_the_conduction_edge_in_r²SCAN_in_meV": 0, "linear_coefficient_of_the_conduction_edge's_spin_splitting_in_r²SCAN_in_eV_Å": 0, "share_of_Rashba's_pattern_in_the_conduction_edge's_spins_in_r²SCAN_in_%": 0, "share_of_the_conduction_edge's_spins_on_one_axis_in_r²SCAN_in_%": null, "overall_share_of_the_conduction_edge's_spins_on_one_axis_in_r²SCAN_in_%": null, "valley_splitting_of_the_valence_edge_in_r²SCAN_in_meV": 0}, "structure": {"origin_choice": 2, "cell": {"a": 10.285}, "sites": [["Ag", "16c", 0, 0, 0], ["Sb", "16d", 0.5, 0.5, 0.5], ["O", "48f", 0.4257, 0.125, 0.125]], "relaxed_in": "r²SCAN", "starting_structure": "a measured one from the Crystallography Open Database"}, "notes_on_the_results": {"notes": ["Band gap with the coupling: 0.82 eV, direct, at Γ, against 0.95 eV without it.", "Without the coupling, the valence edge at Γ is a threefold level. With it, the second pair of levels there lies 67 meV lower than the first, and the third 67 meV lower. The closest fit to one threefold level has a split-off energy of 67 meV, with the reverse of the coupling's sign in p orbitals. That doesn't count as a value, since without the coupling another level lies only 98 meV beyond it, and may be among those pairs.", "Without the coupling, the conduction edge isn't a threefold level that lies clear of the other bands, so it gets no split-off energy."]}, "run_times": {"this_calculation": ["r²SCAN+SOC single point with band energies (20 atoms, 4×4×4 k-mesh, with a search for the band edges over many further k-points): 10 s on 16 vCPUs (AMD EPYC)."]}}